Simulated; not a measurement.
{"formula": "YPdF6", "space_group": "P-1", "property": "magnetic ordering temperature, exchange couplings and magnons", "method": {"name": "r²SCAN fit to collinear orders' energies, with a classical Monte Carlo", "program": "The DFT code and UppASD 6.0.2", "known_error": "On insulators in our tests, it came within a quarter of the measured ordering temperature for 8 of 17, and was mostly too high."}, "notes": ["These values belong to the calculated collinear order, which may well not be the real one, and another order would have others.", "The couplings are from the energies of collinear orders, with the relaxed crystal held. 17 runs were made, in cells of up to 32 atoms. The k-meshes have 24 to 48 points.", "The model leaves out anisotropy, which can hold a collinear order against a small gain.", "The Curie–Weiss temperature is much rougher than an ordering temperature, and can have the wrong sign where couplings compete.", "A coupling's neighbours are the number of such pairs that an atom of its first site has, on average.", "With the same couplings, quantum spins S would have mean-field and Curie–Weiss temperatures (S + 1)/S times as large as these classical ones.", "The remaining notes are on the crystal's structure and ground state.", "r²SCAN can choose the wrong magnetic order, or give one to a crystal that really has none."], "caution": "Some of these results are doubtful; see the notes after them.", "structure": {"cell": {"a": 5.112, "b": 5.278, "c": 5.704, "alpha": 90.11, "beta": 115.66, "gamma": 117.79}, "sites": [["Y", "1a", 0, 0, 0], ["Pd", "1g", 0, 0.5, 0.5], ["F", "2i", 0.141, 0.4034, 0.2605], ["F", "2i", 0.1497, 0.2711, 0.7364], ["F", "2i", 0.4885, 0.8925, 0.7518]], "relaxed_in": "r²SCAN", "starting_structure": "a calculated one from the Alexandria database"}, "values": {"neel_temperature_K": null, "mean_field_temperature_K": null, "curie_weiss_temperature_K": -10, "model_keeps_the_order": false, "magnon_bandwidth_meV": null, "mean_spins_with_what_they_induce_μB": {"Pd": 1.0}, "chief_couplings": [{"pair": "Pd–Pd", "distance_Å": 5.11, "neighbours": 2, "spins": "parallel", "J_meV": -0.06}, {"pair": "Pd–Pd", "distance_Å": 5.28, "neighbours": 2, "spins": "opposed", "J_meV": -0.05}, {"pair": "Pd–Pd", "distance_Å": 5.37, "neighbours": 2, "spins": "opposed", "J_meV": -0.01}, {"pair": "Pd–Pd", "distance_Å": 5.7, "neighbours": 2, "spins": "parallel", "J_meV": -0.01}, {"pair": "Pd–Pd", "distance_Å": 5.78, "neighbours": 2, "spins": "parallel", "J_meV": -0.02}, {"pair": "Pd–Pd", "distance_Å": 6.0, "neighbours": 2, "spins": "opposed", "J_meV": -0.02}, {"pair": "Pd–Pd", "distance_Å": 7.76, "neighbours": 2, "spins": "opposed", "J_meV": -1.13}]}, "ground_state": {"method": "r²SCAN", "program": "dft", "energy_above_hull_meV_per_atom": 108, "magnetic_order": "antiferromagnetic"}, "notes_on_the_results": {"notes": ["They are fitted to E = −Σ J e·e over pairs of unit vectors, so a positive J favours parallel spins. There are 7 couplings, out to 7.8 Å, which take in those of longer bonds. The fit misses the energies by 0.00 meV per spin, where those energies span 2.5 meV per spin. One of the orders lies 0.12 meV per spin below the calculated order.", "All of one atom's couplings add up to: Pd +2.22 meV. In such a sum each counts as positive where it favours this order. In the model, parallel spins lie 2.4 meV per spin above this order, with the structure held.", "Cooled in UppASD, the model ends in another collinear order, 0.12 meV per spin below this order. That gain is 9.7% of the cooled state's energy. In that state the Pd–Pd pairs at 5.11 Å that are parallel in this order have a mean cosine of −1.00, and the Pd–Pd pairs at 5.78 Å that are parallel in this order have a mean cosine of −1.00.", "In a classical Monte Carlo (UppASD) the cooled state orders at 3.5 K, against 9.5 K in mean field. Since that state isn't the collinear order that was calculated, neither of its temperatures is given as a value. In one direction the order has next to no stiffness, so the Monte Carlo's figure depends much on the shape of the sample that was simulated, and isn't given as a value.", "The remaining notes are on the crystal's structure and ground state.", "The crystal's relaxation began in space group R-3 with 8 atoms in the primitive cell, and didn't keep that symmetry.", "Without a U, the gap in r²SCAN of a compound with moments on an open d shell can be several times too narrow."]}, "run_times": {"this_property": ["r²SCAN single point, 17 runs (spin-polarised): from 6 s (16 atoms, 48 k-points) to 23 s (32 atoms, 24 k-points) on 16 vCPUs (AMD EPYC), summing to 3.6 min.", "UppASD, classical Heisenberg Monte Carlo temperature scan with the model's ground state (2 spins and 14 couplings per cell, supercells of some thousands of spins): 20 s on 16 vCPUs (Intel Xeon).", "Together these used 63 vCPU-minutes."]}}